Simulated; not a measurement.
{"formula": "In3AlAs4", "space_group": "P-43m", "property": "thermal expansion", "method": {"name": "the quasi-harmonic approximation to first order (Grüneisen's relation), by finite displacements in r²SCAN+rVV10", "program": "The DFT code for the forces and stresses, with our own scripts for the phonons and their sums", "known_error": "In our test of r²SCAN on 31 insulators without moments, mostly simple and all bonded in three dimensions, the mean coefficient near 300 K was typically 9% from the measured one, and nine in ten were within 20%."}, "notes": ["The phonons are frozen waves at 5 special wavevectors, in supercells of up to 32 atoms, with the crystal pulled and pushed by up to 0.8%.", "The modes and the stiffness are kept as at 0 K, so above 300 K a real crystal's coefficient usually rises further than these do.", "The full quasi-harmonic approximation, which lets the crystal soften as it swells and here, as a simplification, takes each frequency as a straight line in the strain, tends to overshoot in insulators.", "The listed modes are at the volume of 0 K, and their Grüneisen parameters are for pressure from all sides. A single mode's is less sure than a group's, above all at a low frequency.", "Left out are defects, melting and other changes of phase, and any anharmonicity beyond the modes' shift with strain.", "A mean coefficient is over the directions, and at one temperature unless a range is named. The bulk moduli are Reuss's bound. Those at 0 and 300 K are the static lattice's at those temperatures' volumes, so they have only the softening that comes from swelling. The modes are grouped by frequency, and their Grüneisen parameters are weighted by heat capacity. Those, the thermal pressures and any compliances are at the volume of 0 K with zero-point motion, and the mean coefficient is the thermal pressure over three times the modulus there.", "Wavevectors q are in the reciprocal axes of the conventional cell."], "caution": "The crystal's structure or ground state is in some doubt; see the notes after the results.", "values": {"mean_linear_expansion_at_300_K_1e-6_per_K": 5.0, "mean_linear_expansion_by_temperature_1e-6_per_K": {"100 K": 1.9, "200 K": 4.2, "300 K": 5.0, "400 K": 5.3, "500 K": 5.4, "700 K": 5.5, "1000 K": 5.6, "1300 K": 5.6}, "mean_linear_expansion_from_300_to_1000_K_1e-6_per_K": 5.5, "fully_quasi_harmonic_expansion_at_300_K_1e-6_per_K": 5.1, "mean_gruneisen_parameter_at_300_K": 0.65, "mean_frequency_by_third_of_the_modes_cm-1": {"lowest": 64, "middle": 178, "highest": 264}, "gruneisen_parameter_by_third_of_the_modes": {"lowest": -0.5, "middle": 1.2, "highest": 1.4}, "part_of_mean_expansion_by_third_of_the_modes_1e-6_per_K": {"lowest": -1.4, "middle": 3.0, "highest": 3.4}, "thermal_pressure_at_300_K_MPa_per_K": 0.95, "zero_point_swelling_percent_of_volume": 0.33, "volume_at_300_K_Å3_per_atom": 26.77, "density_at_300_K_g_per_cm3": 5.2, "static_bulk_modulus_GPa": 64, "bulk_modulus_at_0_K_GPa": 63, "bulk_modulus_at_300_K_GPa": 63, "heat_capacity_at_constant_pressure_at_300_K_J_per_K_mol_atoms": 23.4, "specific_heat_at_300_K_J_per_g_K": 0.279, "calculated_wavevectors": [{"at": "q = (1/4, 0, 0)", "percent_of_zone": 12.5, "modes_as_cm-1_and_gruneisen_parameter": [[35, -0.1], [35, -0.1], [56, 1.1], [57, -1.4], [57, -1.4], [61, -1.1], [81, -0.8], [81, -0.8], [81, -0.7], [166, 1.1], [185, 1.17], [185, 1.17], [192, 1.29], [195, 1.35], [214, 1.39], [214, 1.39], [219, 1.23], [220, 1.54], [220, 1.54], [229, 1.46], [232, 1.22], [325, 1.55], [325, 1.55], [344, 1.41]]}, {"at": "q = (1/4, 1/4, 0)", "percent_of_zone": 25.0, "modes_as_cm-1_and_gruneisen_parameter": [[36, -0.6], [49, 0.0], [57, -1.3], [64, -0.8], [65, -0.6], [74, -0.7], [78, 0.6], [84, -0.5], [98, 0.1], [161, 1.1], [162, 1.1], [179, 1.15], [193, 1.37], [207, 1.36], [209, 1.32], [212, 1.41], [215, 1.41], [219, 1.52], [227, 1.38], [230, 1.38], [232, 1.29], [323, 1.58], [326, 1.55], [340, 1.44]]}, {"at": "q = (1/2, 1/4, 0)", "percent_of_zone": 25.0, "modes_as_cm-1_and_gruneisen_parameter": [[54, -0.4], [55, -0.6], [62, -0.4], [65, -0.4], [67, -0.3], [77, -0.3], [88, -0.1], [93, 0.0], [112, 1.0], [138, 1.0], [162, 1.1], [167, 1.1], [194, 1.37], [200, 1.4], [211, 1.43], [215, 1.4], [215, 1.43], [219, 1.48], [230, 1.22], [230, 1.34], [233, 1.39], [321, 1.61], [322, 1.59], [341, 1.44]]}, {"at": "q = (1/2, 1/4, 1/4)", "percent_of_zone": 25.0, "modes_as_cm-1_and_gruneisen_parameter": [[48, -1.2], [52, -1.1], [58, -0.2], [59, -0.5], [63, -0.7], [73, -0.4], [77, -0.2], [89, 0.0], [128, 0.9], [150, 0.9], [160, 1.0], [168, 0.9], [199, 1.41], [204, 1.46], [213, 1.41], [214, 1.41], [216, 1.42], [218, 1.48], [226, 1.22], [229, 1.35], [230, 1.42], [324, 1.57], [326, 1.56], [338, 1.46]]}, {"at": "q = (1/2, 1/2, 1/4)", "percent_of_zone": 12.5, "modes_as_cm-1_and_gruneisen_parameter": [[48, -1.3], [50, -1.1], [54, -1.0], [54, -1.0], [61, -0.4], [68, -0.5], [68, -0.5], [77, -0.2], [139, 0.8], [163, 0.9], [163, 0.9], [168, 0.8], [205, 1.43], [210, 1.39], [211, 1.44], [211, 1.44], [213, 1.45], [218, 1.43], [223, 1.36], [227, 1.37], [227, 1.37], [327, 1.55], [327, 1.55], [338, 1.46]]}]}, "structure": {"cell": {"a": 5.972}, "sites": [["In", "3c", 0, 0.5, 0.5], ["Al", "1a", 0, 0, 0], ["As", "4e", 0.2391, 0.2391, 0.2391]], "relaxed_in": "r²SCAN+rVV10", "starting_structure": "an ordered model of a disordered alloy, made by putting other elements into a structure from the Materials Project or the Crystallography Open Database and relaxing it with the learned potential PET-OMat"}, "ground_state": {"method": "r²SCAN+rVV10", "program": "dft", "energy_above_hull_meV_per_atom": 8, "magnetic_order": "none"}, "notes_on_the_results": {"notes": ["As a check, a set that samples the zone more coarsely (2 special wavevectors, in supercells of up to 32 atoms) gives a mean coefficient of 5.0 × 10⁻⁶/K and a mean Grüneisen parameter of 0.65. Both sets were chosen by the learned potentials PET-OMAD and PET-MAD, which give 4.1 and 5.6 × 10⁻⁶/K for the mean coefficient, on structures that the potentials relaxed and DFT didn't.", "In the coarser set of wavevectors, the Grüneisen parameters of the groups of modes differ by up to 0.01, and their mean frequencies by up to 1%.", "Modes with a negative Grüneisen parameter, which stiffen as the crystal swells, take 1.5 × 10⁻⁶/K from the mean coefficient, which is 23% of what the rest adds. In the coarser set that share is 23%. They lie at 61 cm⁻¹ on average, with 61% of their kinetic energy on In.", "In DFT the crystal has no imaginary mode at the wavevectors that were calculated for these numbers, near the volume that zero-point motion gives it. It is stable throughout the zone in the learned potentials PET-OMAD, PET-MAD and PET-OMat, on structures that the potentials relaxed and DFT didn't.", "A separate calculation of its harmonic spectrum, by frozen waves, found no imaginary mode at its own wavevectors.", "The remaining notes are on the crystal's structure and ground state.", "At its size, the gap in r²SCAN+rVV10 is typically 20 to 40% too narrow, by our tests, and can be under half the real one."]}, "run_times": {"this_property": ["The learned potential PET-OMAD, relaxation, and quasi-harmonic phonons in supercells (8-atom unit cell): 83 s on 4 vCPUs (AMD EPYC).", "The learned potential PET-MAD, relaxation, and quasi-harmonic phonons in supercells (8-atom unit cell): 71 s on 4 vCPUs (AMD EPYC).", "The learned potential PET-OMat, relaxation, and quasi-harmonic phonons in supercells (8-atom unit cell): 83 s on 4 vCPUs (AMD EPYC).", "r²SCAN+rVV10 single point, 8 runs (8 atoms, 256 k-points): 13 to 15 s each on 4 vCPUs (AMD EPYC), summing to 1.8 min.", "r²SCAN+rVV10 single point, 58 runs (32 atoms): from 47 s (64 k-points) to 2.1 min (72 k-points) on 16 vCPUs (AMD EPYC), summing to 67 min.", "Together these used 18 vCPU-hours."]}}